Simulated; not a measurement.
{"formula": "Ra3Nb2VO9", "space_group": "P-3m1", "property": "refractive index and optical absorption", "method": {"name": "r²SCAN+U by independent particles, moved to HSE06's gap, without excitons, local fields, phonons or spin–orbit coupling", "program": "dft", "known_error": "We have no test on magnets, and in our tests on 54 other crystals with direct gaps over 1.2 eV, it missed the refractive index measured below the gap by 3% on average."}, "notes": ["In a magnet one shift for all transitions is crude, and those within an ion's own shell, which colour many such crystals, are missing. Its magnetic order, with its orbitals, has less symmetry than the given structure, and so adds to any difference between polarisations. Domains, or warmth, would average that part out.", "HSE06 can hold up moments and open a false gap in a compound that is really a metal, as many with one d electron or a mixed valence are.", "The onsets share the error of HSE06's gap. In our tests on seven magnetic oxides of Ti or V, HSE06's gap was 0.9 to 2.2 eV wider than the measured one.", "The remaining notes are on the crystal's structure and ground state.", "Nearly all the compounds of Ra from which the hull is built are copies of like elements' compounds, so a missing competing phase is likelier than usual.", "In our tests on oxides, the gap in r²SCAN with a U missed measured ones by 0.5 eV on average, and was about as often too wide as too narrow.", "r²SCAN+U can choose the wrong magnetic order, or give one to a crystal that really has none."], "caution": "Some of these results are doubtful; see the notes after them.", "values": {"refractive_index_at_long_wavelengths": 2.44, "electronic_permittivity": 5.94, "refractive_index_at_589_nm": 3.33, "refractive_index_at_589_nm_by_polarisation": {"across c": 3.2, "along c": 3.59}, "birefringence_at_long_wavelengths": 0.043, "birefringence_at_589_nm": 0.534, "abbe_number": null, "onset_of_direct_absorption_at_1_per_μm_eV": 2.08, "onset_above_band_gap_eV": 0.34, "onset_of_direct_absorption_at_10_per_μm_eV": 2.21, "direct_absorption_at_589_nm_per_μm": 1.6, "efficiency_of_an_ideal_solar_cell_0.5_μm_thick_by_direct_absorption_percent": 17.4}, "structure": {"cell": {"a": 5.86, "c": 7.191}, "sites": [["Ra", "1a", 0, 0, 0], ["Ra", "2d", "1/3", "2/3", 0.3341], ["Nb", "2d", "1/3", "2/3", 0.8235], ["V", "1b", 0, 0, 0.5], ["O", "3e", 0.5, 0, 0], ["O", "6i", 0.173, 0.827, 0.6756]], "relaxed_in": "r²SCAN+U (U = 1 eV on V)", "starting_structure": "a guess, made by putting other elements into another crystal's structure, with its cell estimated from like compounds, by learned potentials and a fit to DFT's volumes"}, "ground_state": {"method": "r²SCAN+U", "program": "dft", "energy_above_hull_meV_per_atom": 0, "magnetic_order": "antiferromagnetic"}, "notes_on_the_results": {"notes": ["Every transition is moved up by 0.62 eV, which makes the least direct gap 1.92 eV, as in HSE06. The band gap in HSE06 is 1.74 eV, and without phonons nothing is absorbed between the two.", "The transition across r²SCAN+U's least direct gap is forbidden or nearly so: its Kane energy 2|p|²/m is under 0.01 eV. The first transition at that point whose mean Kane energy is 1 eV or more lies 2.87 eV higher.", "Some polarisation reaches 1 per μm at 2.06 eV, and at 2.19 eV all of them do, a spread of 0.13 eV. By axis, it is first reached at 2.10 eV across c and 2.06 eV along c.", "Up to 9 eV, the mean ε₂, smoothed by 0.1 eV, has peaks of 9.9 at 2.4 eV and 5.9 at 5.9 eV.", "Light of 589 nm lies above the direct gap, so the index there is the real part of a complex one, which we haven't tested and which can change fast with the wavelength. The mean index doesn't rise from 656 nm to 486, where it is 2.87 and 1.93, so it has no Abbe number.", "Sunlight (AM1.5G) offers 21.4 mA/cm² above the band gap of 1.74 eV, of which a film 500 nm thick on a mirror, with no reflection at its front, absorbs 13.3 by direct transitions. With only the radiative loss of a perfect absorber with that gap, a film's efficiency would be 17.4%.", "The order of its spins splits polarisations that the given structure makes alike, so the spread of the onsets is unsure, and the birefringence may owe something to that order.", "The remaining notes are on the crystal's structure and ground state.", "A non-collinear magnetic order, of which none was calculated, is likely to be lower."]}, "run_times": {"this_property": ["HSE06 single point with band energies (30 atoms, 12 k-points, bands at 3 k-points, spin-polarised): 85 s on 32 vCPUs (Intel Xeon).", "r²SCAN+U single point with independent-particle optics, 2 runs (30 atoms, 90 k-points, spin-polarised): 80 s (1 k-point for the optics, 99 empty bands) and 51 min (151 empty bands, k·p interpolation between the k-points) on 16 vCPUs (Intel Xeon).", "Together these used 15 vCPU-hours."]}}